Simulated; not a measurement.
{"formula": "Zr2Zn3Ga3", "space_group": "Pmmm", "property": "Bader charges", "method": {"name": "r²SCAN, with Bader's analysis of the density", "program": "our DFT code", "known_error": "In our tests on over 100 crystals, our DFT code's and VASP's mean charges of an element differed by 0.01 e in the median, and by about 0.3 e at most, in perchlorates, where our DFT code's match a calculation with all the electrons."}, "notes": ["A Bader charge is not an oxidation state: in a salt it's usually smaller, and in an alloy it also counts how the atoms share the space.", "Our own script averages the atoms' charges, and gives any maximum of the density on a bond between two like atoms of a non-metal or metalloid to those atoms.", "Electrons between the atoms, as in an electride, count as an atom's unless the density has a maximum there."], "values": {"mean_charges_e": {"Zr": 1.29, "Zn": -0.33, "Ga": -0.53}, "mean_basin_volumes_Å3": {"Zr": 14.7, "Zn": 15.9, "Ga": 18.0}}, "structure": {"cell": {"a": 4.031, "b": 4.079, "c": 7.995}, "sites": [["Zr", "2q", 0, 0, 0.2536], ["Zn", "1e", 0, 0.5, 0], ["Zn", "2t", 0.5, 0.5, 0.2412], ["Ga", "1b", 0.5, 0, 0], ["Ga", "1d", 0.5, 0, 0.5], ["Ga", "1g", 0, 0.5, 0.5]], "relaxed_in": "r²SCAN", "starting_structure": "a calculated one from the Alexandria database"}, "ground_state": {"method": "r²SCAN", "program": "our DFT code", "energy_above_hull_meV_per_atom": 0, "magnetic_order": "none"}, "run_times": {"this_property": ["Our DFT code, r²SCAN single point with Bader charges (8 atoms, 648 k-points): 29 s on 4 vCPUs (AMD EPYC)."]}}